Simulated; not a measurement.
{"series": "the N 1s line of N that is bonded to two Ga, one Al and one H at an interface, from that of the Al₀.₂₅Ga₀.₇₅N there, by the stack", "what_changes": "the stack, and the atom's own place and strain", "about": "These values are gathered from the members' own records, and the series may have further members that aren't given here. A pair of members is compared in the methods that have both. The methods disagree on it if two put it in opposite orders, each by more than any stated margin, and it's otherwise too close to tell if one is within that margin. Signs are counted likewise. A percentage is null where the mean size is within the margin. Agreement between methods doesn't show that they're right.", "quantities": [{"quantity": "its shift, in eV", "methods_and_checks": ["XPS binding energies by ΔSCF in VASP 6.6.1, with plane waves to 420 eV and PAW potentials, in the screened hybrid HSE06, the meta-GGA r²SCAN and the GGA PBEsol, each self-consistent. A binding energy is the total energy with one core electron taken from one atom, less the ground state's, with the atoms held. The valence electrons relax about the hole. The hole is spherical and has no spin, and the other core electrons are frozen, so there are no multiplets, spin–orbit splittings, satellites or widths. The structures were relaxed beforehand in our DFT code's HSE06. The runs have the one k-point (¼, ¼, ¼). The electron leaves the cell, and the hole's periodic images are removed by this study's own solution of Komsa and Pasquarello's model, with the layers' calculated optical permittivities. That leaves a lone hole at its nearest interface, with the thick layer on each side going on for ever, and with any layer of under 8.5 Å between them as it is. No layer has free carriers. Each binding energy is calculated as a difference from the same line in a gas, and put on an absolute scale by the measured N 1s at 405.56 eV in NH₃ (as given in Huang, J. Chem. Theory Comput., 20, 7990, 2024). A shift uses no measured value. The valence edge of Al₀.₂₅Ga₀.₇₅N is its bulk's, at the layer's middle in the clean stack, in each functional's own bands, and a crystal's includes spin–orbit coupling. Its distance from this cell's last filled level is our DFT code's, with r²SCAN's for PBEsol. A measurement from the Fermi level is higher by that level's height over the edge. Against measurements, this study's HSE06 values (r²SCAN's at metals) were off on average by 0.32 eV (28.4%) in 55 shifts of atoms at interfaces or defects (with the right sign in 50 of the 51 of 0.3 eV or more), 0.33 eV (12.1%) in 16 shifts between layers (with the right sign in 16 of the 16 of 0.3 eV or more) and 0.42 eV (42% of a typical shift of 1 eV) in 38 lines counted from another element's or from a metal's Fermi level. Our marks are 25% with nine right signs in ten for each of the first two groups, and 0.5 eV for the third. By those, the first misses. Without GeO₂'s values, whose miss led us to change Ge's PAW file, the first group was 0.29 eV (26.6%) off, and the first misses. 49 more measured values have no calculated one. A measured peak's assignment to a bonding is itself often inferred, and some were measured on another shell, as Ga's and Ge's 3d. As a test of the frozen core, HSE06's shifts between gas molecules were set against all-electron ΔSCF in PySCF: N 1s was, on average over 5 shifts, 0.07 eV (2%) off. Each value is one atom's, in one small model, and atoms of one bonding differ by a few tenths of an eV in a glass. The core is frozen but for the hole."], "members": [{"member": "N14 in a stack of Si₃N₄ on the polar faces of Al₀.₂₅Ga₀.₇₅N, 1.0 Å into the Al₀.₂₅Ga₀.₇₅N from interface 2", "HSE06": 0.84, "r²SCAN": 0.86, "PBEsol": 0.75}, {"member": "N4 in a stack of Al₂O₃ on Al₀.₂₅Ga₀.₇₅N(0001), 1.1 Å into the Al₀.₂₅Ga₀.₇₅N from interface 2", "note": "The disorder of so small a cell leaves a built-in field of about 0.6 V/nm in the film, in HSE06, which shifts its levels with depth. The Al₂O₃ has partly ordered, following the crystal, with its O in five planes, so it is no true glass, though its band edges are taken as the glass's.", "HSE06": 0.86, "r²SCAN": 0.89, "PBEsol": 0.77}], "agreement": {"margin": 0.1, "all methods": {"on_each_member's_sign": {"agree": 2, "disagree": 0}, "on_each_pair's_order": {"agree": 0, "disagree": 0, "too_close_to_tell": 1}}, "r²SCAN against HSE06": {"on_each_member's_sign": {"agree": 2, "disagree": 0}, "on_each_pair's_order": {"agree": 0, "disagree": 0, "too_close_to_tell": 1}, "mean_difference": 0.025, "mean_absolute_difference_as_percent_of_the_mean_size": 2.9, "mean_absolute_difference_in_changes_between_members_as_percent_of_their_mean_size": null}, "PBEsol against HSE06": {"on_each_member's_sign": {"agree": 2, "disagree": 0}, "on_each_pair's_order": {"agree": 0, "disagree": 0, "too_close_to_tell": 1}, "mean_difference": -0.09, "mean_absolute_difference_as_percent_of_the_mean_size": 10.6, "mean_absolute_difference_in_changes_between_members_as_percent_of_their_mean_size": null}}}]}